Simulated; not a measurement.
{"formula": "RbCmSe2", "space_group": "R-3m", "property": "electric field gradients and quadrupole couplings", "method": {"name": "r²SCAN+rVV10", "program": "dft", "known_error": "In our tests on 74 crystals, none a known magnet or with a U, 83 quadrupole couplings lay typically 10% from the measured ones, but small ones can be far off, and in four salts with nearly degenerate d orbitals Fe's Mössbauer splittings were mostly 1.6 to 3 times too large."}, "notes": ["The gradients are for atoms at rest. Vzz is the tensor's principal value of largest size. A coupling is the size of eQVzz/h, for the isotope's tabulated quadrupole moment Q (Stone, IAEA, INDC(NDS)-0833, 2021).", "Spin–orbit coupling is left out, which can move the gradients at and beside Cm. In our tests it moved some heavy elements' by next to nothing, and Bi's in Bi₂Se₃ by over half.", "The gradients are those of the magnetic state, whose order, uneven filling of the orbitals or slight distortion can give a site a gradient or an asymmetry that the structure's symmetry forbids. Where it makes a site's atoms differ, the largest is given. An NQR line leaves out the hyperfine field of that order, which would split it.", "The remaining notes are on the crystal's structure and ground state.", "Nearly all the compounds of Cm from which the hull is built are copies of like elements' compounds, so a missing competing phase is likelier than usual.", "The gap in r²SCAN+rVV10 is typically 20 to 30% too narrow, by our tests.", "With spin–orbit coupling a gap in r²SCAN+rVV10 is usually too narrow, so it needn't be nearer the real one than the gap without.", "r²SCAN+rVV10 can choose the wrong magnetic order, or give one to a crystal that really has none."], "values": {"sites": {"Rb": {"Vzz_1e21_V_per_m2": -4.82, "asymmetry": 0.0, "Vzz_axis": "along c", "isotope": "87Rb", "quadrupole_coupling_size_MHz": 15.6, "highest_NQR_line_MHz": 7.78}, "Cm": {"Vzz_1e21_V_per_m2": null}, "Se": {"Vzz_1e21_V_per_m2": -0.171, "asymmetry": 0.3}}}, "structure": {"cell": {"a": 4.285, "c": 23.696}, "sites": [["Rb", "3a", 0, 0, 0], ["Cm", "3b", 0, 0, 0.5], ["Se", "6c", 0, 0, 0.2337]], "relaxed_in": "r²SCAN+rVV10", "starting_structure": "a guess, made by putting other elements into another crystal's structure, with its cell estimated from like compounds, by learned potentials and a fit to DFT's volumes"}, "ground_state": {"method": "r²SCAN+rVV10", "program": "dft", "energy_above_hull_meV_per_atom": 0, "magnetic_order": "antiferromagnetic"}, "notes_on_the_results": {"notes": ["In 10²¹ V/m², Vzz comes out as +8.08 (asymmetry 0.04) at Cm. That isn't given as a value, since the f shell may be partly filled, and this calculation can't be relied on for which of its orbitals are filled."]}, "run_times": {"this_property": ["r²SCAN+rVV10 single point with electric field gradients (8 atoms, 196 k-points, spin-polarised): 17 s on 16 vCPUs (Intel Xeon)."]}}